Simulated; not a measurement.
{"material": "amorphous SiO₂/largely crystalline HfO₂ with an oxide layer of 75% Dy and 25% Tl", "family": "dipole layers between amorphous silica and largely crystalline hafnia", "design": {"dopant": "Tl", "codopant": "Dy", "share": 75}, "added_cations_1e14_per_cm2": {"Dy": 5.44, "Tl": 1.81}, "method": "Learned potentials made this structure. NEP89 quenched the two films, and PET-MAD relaxed them, and then, with every mass set to 25 u, melted the middle of the stack at 5000 K, held it at 3200 K for 4.5 ps, cooled it to 1400 K in 9 ps and then to 100 K, and relaxed it. r²SCAN in our DFT code at 500 eV (PAW, Γ point, dipole correction) then relaxed it for up to 12 steps, towards 0.12 eV/Å. Atoms tagged 0 stayed where the potentials put them, and those tagged 2 moved as one body. The undoped stacks' and crystalline oxides' values were calculated beforehand in our DFT code, with the same PAW files. A threshold shift is the vacuum step of a blank, which is the same stack with a layer of HfO₂, less this stack's. The learned potential is poor for open 4f shells, so it melted Y in place of Dy, and only the DFT relaxation tells the two apart. There Dy is trivalent, with its 4f electrons held in the core, so their levels are left out of the gap.", "check_against_measurements": "This method missed its check: for six elements, differences between mean shifts were 0.32 V off, where 0.25 was allowed and predicting no change gives 0.44. That supports a large change's direction, and not its size. The other quantities are unchecked. Measured with Dy alone, in other stacks: about −0.25 V from a 1 nm cap, of which an unknown share reached the interface (Van Elshocht et al., Journal of Vacuum Science and Technology B 27, 209, 2009). No measured shift was compared for Tl.", "limits": "There is no silicon channel, gate metal or fixed charge, and the layer was put at the interface by hand. The potentials have no explicit long-range electrostatics. PET-MAD's energies favour large dipoles more than r²SCAN's do, so it probably exaggerates differences between layers. The slab's free faces can set its gap. The melt's height is fixed by an assumed volume for each oxide, which the added thickness mostly repeats.", "note": "This is one small glass. Its step scatters from glass to glass by 0.6 to 1.2 V, depending on the layer, so only the mean of many is a prediction. A state's shares are as our DFT code divides it among the atoms, and another division would give other shares.", "caution": "Some of these results are doubtful; see the notes after them.", "zero_of_the_shifts": "The blank only adds HfO₂ to HfO₂, which should shift nothing, yet its vacuum step lies 0.26 ± 0.05 V from that of the stack with no layer, for an unknown cause. So the zero of these shifts is unsure by about that much, and those from the blank were mostly more negative than the measured ones.", "threshold_shift_of_all_cells_V": {"mean": -0.504, "standard_error": 0.078, "cells": 124, "mean_from_the_stack_with_no_layer": -0.222}, "r2SCAN": {"vacuum_step_hafnia_less_silica_eV": -0.712, "slab_gap_eV": 3.34, "highest_filled_state_shares": {"O": 0.93, "Si": 0.0, "Hf": 0.02, "Tl": 0.0, "Dy": 0.04}, "lowest_empty_state_shares": {"O": 0.41, "Si": 0.03, "Hf": 0.03, "Tl": 0.33, "Dy": 0.2}, "threshold_shift_V": -1.145, "largest_force_left_eV_per_angstrom": 0.96, "dopants": {"Dy": {"effective_coordination_number": 5.27, "oxygen_bond_angstrom": 2.254, "share_of_its_oxygens_on_Si": 0.35, "share_of_its_oxygens_on_Hf": 0.69}, "Tl": {"effective_coordination_number": 3.39, "oxygen_bond_angstrom": 2.576, "share_of_its_oxygens_on_Si": 1.0, "share_of_its_oxygens_on_Hf": 0.0}}, "Si_O_Si_bridges": 42, "oxygens_on_one_Si": 12, "O_O_bonds": 0}, "structure_from_the_learned_potentials": {"cell_angstrom": [10.5, 10.5, 29.0], "elements": "O O Si O Si O O O O O Si Si O O O O O O O Si O O Si O O O O O Si O O O O Si O Si O Si O O Si O O O Si O O O Si O Si Si Si Si Si O O O O O O O O O Si Si Si Si O Si O Si Hf O O O Hf Hf O O O O O O Hf Hf O O O O O O O O O O O O O O O Hf Hf O O Hf Hf O O Hf Hf O O O Hf O O Hf Hf Hf O Hf O O O O O Hf O O Hf Hf O Hf O O O O Hf Hf O O Hf Hf Tl Dy O Dy O Dy O O O O O Dy O Dy Tl O O Dy", "tags": "000100110111100000111011001101010000010101100100101111111100111110000000112212212121222121111221222222112111122221221122112121122211211112121112111111111111111111", "positions_angstrom": [[3.497, 2.172, 6.167], [4.709, 10.22, 8.494], [0.591, 2.062, 8.528], [7.293, 2.488, 9.087], [2.102, 1.363, 6.177], [1.678, 7.81, 5.069], [0.313, 2.875, 10.05], [1.267, 4.961, 16.0], [9.574, 1.588, 8.185], [8.501, 0.636, 10.495], [7.062, 3.986, 9.584], [10.065, 4.348, 10.584], [2.78, 1.652, 12.639], [1.025, 2.388, 5.511], [9.637, 4.157, 6.26], [4.038, 8.484, 5.721], [7.383, 0.137, 8.136], [5.687, 0.768, 6.327], [8.303, 0.818, 16.357], [5.4, 5.521, 11.553], [10.431, 5.861, 9.937], [10.448, 8.305, 8.802], [4.415, 1.02, 9.434], [5.94, 4.227, 10.739], [1.365, 6.654, 7.449], [8.922, 6.267, 7.88], [8.196, 7.579, 9.984], [2.481, 7.929, 9.701], [2.509, 8.99, 5.827], [4.857, 5.098, 13.014], [2.26, 10.498, 5.302], [2.921, 0.81, 10.148], [4.19, 7.248, 8.097], [8.236, 1.189, 9.004], [9.948, 6.637, 5.534], [6.011, 10.142, 7.468], [7.526, 5.428, 5.84], [4.076, 7.47, 9.685], [5.747, 3.474, 6.241], [9.056, 6.629, 14.116], [4.978, 2.168, 6.781], [10.464, 4.457, 12.124], [8.476, 4.358, 10.258], [4.911, 2.234, 8.424], [9.001, 5.64, 6.388], [6.554, 6.635, 11.759], [5.216, 6.1, 6.201], [1.629, 1.094, 7.725], [1.928, 1.564, 14.087], [0.963, 3.523, 7.888], [7.846, 7.067, 15.1], [9.486, 6.994, 9.195], [8.173, 0.048, 12.012], [3.636, 0.61, 11.697], [6.88, 7.963, 10.878], [4.172, 6.155, 10.653], [5.463, 8.262, 10.091], [3.773, 9.753, 12.5], [6.573, 4.87, 8.294], [2.074, 9.091, 7.379], [7.24, 9.222, 11.779], [5.075, 1.103, 10.948], [0.568, 2.451, 14.022], [9.579, 10.186, 12.753], [4.95, 5.82, 14.508], [6.244, 4.941, 6.687], [4.938, 7.596, 6.729], [1.471, 7.997, 8.375], [6.199, 8.6, 7.001], [1.042, 6.544, 5.85], [1.518, 5.007, 5.566], [0.704, 3.779, 6.286], [9.897, 9.09, 19.87], [8.525, 3.43, 14.966], [6.393, 6.497, 22.116], [9.893, 3.974, 21.926], [6.427, 3.627, 19.786], [8.142, 5.381, 22.408], [8.138, 9.26, 23.862], [8.081, 10.383, 20.21], [6.393, 3.972, 21.924], [8.028, 5.102, 20.265], [2.892, 6.496, 22.118], [4.634, 9.77, 16.136], [4.642, 5.382, 22.408], [1.141, 0.134, 22.394], [8.146, 6.822, 23.928], [8.22, 2.579, 20.047], [9.892, 1.253, 22.108], [7.335, 8.61, 15.061], [9.752, 5.241, 18.38], [4.642, 5.088, 20.294], [4.628, 2.578, 19.73], [4.64, 9.261, 23.866], [4.642, 6.821, 23.931], [1.243, 5.088, 20.164], [6.389, 9.225, 21.912], [4.64, 4.008, 23.877], [9.892, 6.499, 22.106], [4.64, 1.566, 23.923], [9.892, 9.228, 21.91], [6.393, 7.971, 23.499], [4.65, 6.426, 18.739], [4.686, 10.298, 20.057], [2.892, 9.222, 21.912], [7.951, 6.275, 18.475], [9.903, 3.782, 19.79], [3.16, 4.945, 18.157], [2.671, 10.361, 18.256], [1.141, 5.382, 22.407], [9.892, 7.969, 23.493], [1.143, 4.008, 23.879], [1.142, 1.565, 23.925], [1.204, 2.556, 20.108], [2.892, 7.971, 23.499], [2.891, 1.248, 22.107], [4.59, 4.621, 15.601], [6.557, 10.239, 15.977], [9.892, 2.715, 23.506], [6.392, 2.714, 23.504], [3.966, 7.052, 14.608], [1.113, 1.142, 18.678], [8.141, 4.007, 23.88], [5.695, 1.601, 15.905], [2.89, 3.972, 21.923], [6.246, 7.56, 18.288], [3.079, 7.552, 18.176], [4.64, 0.132, 22.392], [1.137, 6.82, 23.928], [6.392, 1.249, 22.11], [8.291, 1.159, 18.459], [2.934, 3.68, 19.816], [8.142, 1.566, 23.927], [2.873, 8.966, 19.7], [0.953, 7.919, 19.532], [6.705, 2.45, 18.097], [1.16, 10.372, 20.323], [1.14, 9.26, 23.865], [2.832, 3.861, 16.339], [8.142, 0.135, 22.393], [6.592, 10.25, 18.052], [8.327, 7.866, 19.659], [6.338, 9.034, 19.748], [2.892, 2.714, 23.502], [0.293, 8.226, 12.94], [1.243, 6.194, 18.196], [8.373, 6.683, 16.594], [3.398, 9.137, 14.561], [6.321, 4.987, 18.179], [9.217, 1.317, 14.429], [9.988, 2.39, 18.214], [6.537, 6.038, 14.863], [7.522, 1.058, 13.091], [10.0, 10.333, 18.322], [1.655, 0.034, 14.518], [10.136, 4.656, 14.305], [2.615, 2.484, 17.904], [4.567, 1.026, 17.995], [2.524, 3.851, 11.303], [2.878, 2.328, 15.144], [4.613, 7.815, 20.194], [6.674, 3.477, 16.097]]}, "structure_after_r2SCAN": {"cell_angstrom": [10.5, 10.5, 29.0], "elements": "O O Si O Si O O O O O Si Si O O O O O O O Si O O Si O O O O O Si O O O O Si O Si O Si O O Si O O O Si O O O Si O Si Si Si Si Si O O O O O O O O O Si Si Si Si O Si O Si Hf O O O Hf Hf O O O O O O Hf Hf O O O O O O O O O O O O O O O Hf Hf O O Hf Hf O O Hf Hf O O O Hf O O Hf Hf Hf O Hf O O O O O Hf O O Hf Hf O Hf O O O O Hf Hf O O Hf Hf Tl Dy O Dy O Dy O O O O O Dy O Dy Tl O O Dy", "tags": "000100110111100000111011001101010000010101100100101111111100111110000000112212212121222121111221222222112111122221221122112121122211211112121112111111111111111111", "positions_angstrom": [[3.497, 2.172, 6.167], [4.709, 10.22, 8.494], [0.591, 2.062, 8.528], [7.316, 2.501, 8.999], [2.102, 1.363, 6.177], [1.678, 7.81, 5.069], [0.324, 2.841, 10.035], [1.691, 5.164, 15.612], [9.574, 1.588, 8.185], [8.421, 0.706, 10.526], [7.105, 3.971, 9.552], [10.092, 4.334, 10.568], [2.934, 1.695, 12.502], [1.025, 2.388, 5.511], [9.637, 4.157, 6.26], [4.038, 8.484, 5.721], [7.383, 0.137, 8.136], [5.687, 0.768, 6.327], [8.798, 0.775, 15.856], [5.418, 5.481, 11.405], [10.409, 5.857, 9.922], [10.448, 8.305, 8.802], [4.449, 1.012, 9.427], [5.926, 4.146, 10.658], [1.365, 6.654, 7.449], [8.922, 6.267, 7.88], [8.181, 7.625, 9.887], [2.48, 7.949, 9.702], [2.509, 8.99, 5.827], [4.869, 5.061, 12.851], [2.26, 10.498, 5.302], [2.97, 0.755, 10.132], [4.19, 7.248, 8.097], [8.236, 1.189, 9.004], [9.948, 6.637, 5.534], [6.011, 10.142, 7.468], [7.526, 5.428, 5.84], [4.072, 7.499, 9.671], [5.747, 3.474, 6.241], [9.328, 6.726, 13.453], [4.978, 2.168, 6.781], [10.669, 4.415, 12.056], [8.486, 4.318, 10.318], [4.911, 2.234, 8.424], [9.001, 5.64, 6.388], [6.59, 6.57, 11.601], [5.216, 6.1, 6.201], [1.629, 1.094, 7.725], [2.306, 1.684, 14.024], [0.963, 3.523, 7.888], [8.194, 7.023, 14.573], [9.487, 6.998, 9.178], [8.279, -0.045, 11.98], [3.718, 0.548, 11.66], [6.889, 7.95, 10.811], [4.185, 6.136, 10.549], [5.447, 8.298, 10.097], [3.774, 9.726, 12.523], [6.573, 4.87, 8.294], [2.074, 9.091, 7.379], [7.302, 9.172, 11.739], [5.154, 1.024, 10.916], [1.111, 2.784, 14.07], [9.79, 10.188, 12.46], [5.23, 5.888, 14.245], [6.244, 4.941, 6.687], [4.938, 7.596, 6.729], [1.471, 7.997, 8.375], [6.199, 8.6, 7.001], [1.042, 6.544, 5.85], [1.518, 5.007, 5.566], [0.704, 3.779, 6.286], [10.412, 9.101, 19.303], [8.933, 3.377, 14.586], [6.886, 6.488, 21.542], [10.386, 3.965, 21.352], [6.899, 3.635, 19.238], [8.635, 5.373, 21.834], [8.631, 9.252, 23.288], [8.574, 10.359, 19.649], [6.886, 3.964, 21.35], [8.495, 5.12, 19.675], [3.385, 6.487, 21.543], [5.172, 9.898, 15.617], [5.135, 5.374, 21.834], [1.634, 0.125, 21.82], [8.638, 6.813, 23.354], [8.708, 2.57, 19.533], [10.384, 1.244, 21.534], [7.761, 8.55, 14.763], [10.244, 5.221, 17.83], [5.134, 5.105, 19.723], [5.112, 2.599, 19.143], [5.133, 9.253, 23.291], [5.135, 6.812, 23.357], [1.711, 5.089, 19.63], [6.882, 9.216, 21.338], [5.133, 3.999, 23.303], [10.385, 6.49, 21.532], [5.133, 1.557, 23.348], [10.385, 9.219, 21.336], [6.886, 7.962, 22.924], [5.131, 6.448, 18.155], [5.159, 10.309, 19.455], [3.385, 9.214, 21.337], [8.447, 6.236, 17.902], [10.385, 3.754, 19.233], [3.574, 4.984, 17.674], [3.133, 10.372, 17.593], [1.634, 5.373, 21.832], [10.385, 7.961, 22.919], [1.636, 3.999, 23.304], [1.634, 1.556, 23.35], [1.65, 2.552, 19.591], [3.385, 7.962, 22.925], [3.384, 1.24, 21.532], [4.95, 4.736, 15.374], [7.056, 10.439, 15.194], [10.385, 2.706, 22.932], [6.884, 2.706, 22.93], [4.377, 7.209, 14.364], [1.583, 1.156, 18.119], [8.634, 3.999, 23.306], [6.117, 1.767, 15.447], [3.383, 3.963, 21.349], [6.768, 7.549, 17.706], [3.578, 7.611, 17.546], [5.133, 0.124, 21.818], [1.63, 6.812, 23.354], [6.884, 1.24, 21.536], [8.747, 1.146, 17.933], [3.402, 3.676, 19.288], [8.634, 1.557, 23.352], [3.387, 9.012, 19.099], [1.491, 7.956, 19.017], [7.244, 2.502, 17.564], [1.685, 10.39, 19.741], [1.633, 9.252, 23.29], [3.172, 3.931, 15.92], [8.634, 0.127, 21.819], [7.059, 10.318, 17.493], [8.896, 7.872, 18.961], [6.838, 9.071, 19.12], [3.385, 2.706, 22.928], [0.669, 8.288, 12.617], [1.711, 6.236, 17.728], [8.861, 6.303, 15.9], [3.497, 9.194, 14.658], [6.776, 4.999, 17.623], [9.844, 1.375, 14.13], [10.463, 2.396, 17.644], [6.857, 6.033, 14.358], [7.69, 0.73, 13.307], [10.49, 10.342, 17.764], [1.701, 0.254, 14.472], [10.387, 4.846, 14.207], [3.031, 2.553, 17.446], [5.075, 1.064, 17.38], [2.56, 3.816, 11.155], [3.485, 2.246, 14.927], [5.104, 7.833, 19.58], [7.086, 3.612, 15.664]]}, "notes_on_the_results": {"known_limit": "Where our DFT code holds a lanthanide's 4f shell in the core, it uses pslibrary's PAW files with an added f projector. That projector was set by agreement with VASP, so a repeat in VASP isn't wholly independent. "}, "run_times": ["melt and quench of 2 cells with the learned potential PET-MAD, 64 runs (162 atoms): 2,609 to 7,715 s each on 4 vCPUs (AMD EPYC, Intel Xeon).", "r²SCAN relaxation in our DFT code, 124 runs (162 atoms): 99 to 851 s each on 16 vCPUs (AMD EPYC, Intel Xeon).", "HSE06 single point in our DFT code, 4 runs (162 atoms): 441 to 795 s each on 16 vCPUs (AMD EPYC, Intel Xeon)."]}